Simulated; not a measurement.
{"formula": "Ba2Tb2Cu2Ti2O11", "space_group": "P4/mmm", "property": "Bader charges", "method": {"name": "r²SCAN+U (U = 3 eV on Cu and 1.4 eV on Ti), with Bader's analysis of the density", "program": "our DFT code", "known_error": "In our tests on ten compounds of lanthanides with 4f in the core, our DFT code's charge on the lanthanide was 0.03 to 0.08 e higher than VASP's, and no other element's differed by more."}, "notes": ["Sites are numbered by element in the order of the structure's list, and are given only where an element's atoms differ by 0.05 e or more.", "A Bader charge is not an oxidation state: in a salt it's usually smaller, and in an alloy it also counts how the atoms share the space.", "Our own script averages the atoms' charges, and gives any maximum of the density on a bond between two like atoms of a non-metal or metalloid to those atoms.", "The remaining notes are on the crystal's structure and ground state.", "Tb is calculated as trivalent, with its 4f electrons held in the core, so their moment and levels are left out. Its PAW file is pslibrary's, regenerated with an added f projector that was set by agreement with VASP.", "Tb's filled 4f level can really lie above the anions' bands, and narrow the gap greatly.", "In our tests on ten oxides and oxychlorides of divalent Cu, the gap in r²SCAN with a U missed measured ones by 0.4 eV on average, and was from 1.0 too narrow to 0.4 too wide.", "r²SCAN+U can choose the wrong magnetic order, or give one to a crystal that really has none."], "values": {"mean_charges_e": {"Ba": 1.58, "Tb": 2.23, "Cu": 1.1, "Ti": 2.37, "O": -1.32}, "charges_of_unlike_sites_e": {"Tb1": 2.26, "Tb2": 2.2}, "mean_basin_volumes_Å3": {"Ba": 21.7, "Tb": 13.6, "Cu": 9.7, "Ti": 6.5, "O": 12.1}}, "structure": {"cell": {"a": 3.88, "c": 15.687}, "sites": [["Ba", "2g", 0, 0, 0.2689], ["Tb", "1a", 0, 0, 0], ["Tb", "1b", 0, 0, 0.5], ["Cu", "2h", 0.5, 0.5, 0.3965], ["Ti", "2h", 0.5, 0.5, 0.1249], ["O", "1c", 0.5, 0.5, 0], ["O", "2h", 0.5, 0.5, 0.2435], ["O", "4i", 0, 0.5, 0.1101], ["O", "4i", 0, 0.5, 0.4085]], "relaxed_in": "r²SCAN+U (U = 3 eV on Cu and 1.4 eV on Ti)", "starting_structure": "a calculated one from the Materials Project"}, "ground_state": {"method": "r²SCAN+U", "program": "our DFT code", "energy_above_hull_meV_per_atom": 37, "magnetic_order_without_4f_moments": "antiferromagnetic"}, "run_times": {"this_property": ["Our DFT code, r²SCAN+U single point with Bader charges (38 atoms, 100 k-points, spin-polarised): 80 s on 16 vCPUs (AMD EPYC)."]}}